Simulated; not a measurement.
{"formula": "Co5RhPt2", "space_group": "I4mm", "property": "orbital make-up of the electronic states", "method": {"name": "r²SCAN, with Löwdin's projections of the states", "program": "our DFT code", "known_error": "In our tests on 61 crystals, our DFT code and VASP agreed within 0.05 eV on a centre and 1 point on a share nine times in ten, but another choice of orbitals often changes a share by 10 to 60% of itself, and typically moves a centre by 0.1 eV, or by 0.3 for an early metal's d and 0.7 for a metal's p."}, "notes": ["Our DFT code projects the states on free atoms' orbitals, made orthogonal by Löwdin's method, and our own script averages over energy, so counts and shares are approximate.", "A shell's centre is the mean energy of the middle 80% of its filled states, over all its element's atoms, and its marks are the means around their 10% and 90% points. Its count includes its share of the bonds, so a formally empty shell has one too.", "Energies are from the Fermi level, and states are counted down to −12 eV. A shell may have gaps between its marks, so its centre is a mean and needn't be a level. Weight in a distant band can pull a mark far out, and the centre too.", "Densities of states are of both spins, and are converged to about 5%, except beside narrow peaks and in dips. Those at the Fermi level are averaged over about 0.1 eV, so beside a steep edge they take in its tail.", "The rest of the states lies in shells that aren't named, such as most elements' outer s, or in no orbital, as between the atoms. Most metals' empty p shells aren't projected on, so their neighbours' counts and shares take in part of that weight.", "These states are calculated without spin–orbit coupling, which would split Pt 5d.", "The remaining notes are on the crystal's structure and ground state.", "r²SCAN puts the magnetic metals Cr, Fe and Co too low in energy beside many of their compounds, so one that has been made can seem unstable, most of all where that element is among its competing phases.", "The magnetic orders were compared without spin–orbit coupling, which is strong on Rh, and can change which is lowest.", "r²SCAN can give a metal moments that are too large, or that the real one lacks, and can choose the wrong order."], "values": {"filled_shells": {"Co 3d": {"electrons_per_atom": 7.6, "centre_eV": -2.97, "lower_mark_eV": -5.3, "upper_mark_eV": -0.9}, "Rh 4d": {"electrons_per_atom": 8.3, "centre_eV": -3.05, "lower_mark_eV": -5.8, "upper_mark_eV": -1.0}, "Pt 5d": {"electrons_per_atom": 9.0, "centre_eV": -3.93, "lower_mark_eV": -6.0, "upper_mark_eV": -1.4}}, "states_at_the_fermi_level_per_eV_per_atom": 0.53, "mean_states_per_eV_per_atom_in_ranges_from_the_fermi_level": {"−1.5 to 0 eV": 1.05, "−0.3 to 0 eV": 0.56, "0 to 0.3 eV": 0.91, "0 to 1.5 eV": 1.07}, "shares_at_the_fermi_level_percent": {"Co 3d": 67, "Pt 5d": 10, "Rh 4d": 7, "the rest": 16}, "states_at_the_fermi_level_per_eV_per_atom_of_its_element": {"Co 3d": 0.57, "Rh 4d": 0.3, "Pt 5d": 0.21}}, "structure": {"cell": {"a": 5.392, "c": 6.955}, "sites": [["Co", "2a", 0, 0, 0], ["Co", "8c", 0.2225, 0.2225, 0.2753], ["Rh", "2a", 0, 0, 0.567], ["Pt", "4b", 0, 0.5, 0.0251]], "relaxed_in": "r²SCAN", "starting_structure": "a calculated one from the Alexandria database"}, "ground_state": {"method": "r²SCAN", "program": "our DFT code", "energy_above_hull_meV_per_atom": 34, "magnetic_order": "ferromagnetic"}, "notes_on_the_results": {"notes": ["Within 1.5 eV of the Fermi level the density of states, per eV and atom and averaged over about 0.1 eV, is highest (1.60) at the lower end of that range. Within 1.5 eV of the Fermi level it is lowest (0.48) at the upper end of that range."]}, "run_times": {"this_property": ["Our DFT code, r²SCAN single point with density of states (8 atoms, 9×9×9 k-mesh, 17×17×17 k-mesh for the density of states, spin-polarised): 73 s on 16 vCPUs (AMD EPYC)."]}}